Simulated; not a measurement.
{"formula": "Ti2Mn2CoIrGe2", "space_group": "P-4m2", "property": "optical response and colour of a metal", "method": {"name": "r²SCAN", "program": "dft", "known_error": "In our tests on 21 metals, its reflectance near 633 nm missed the measured one by 4 percentage points in the median, but by 19 to 28 in copper, TiN and AuAl₂, and in an earlier test by 38 in VN."}, "notes": ["The spectrum is that of independent particles, without local fields or spin–orbit coupling. The free electrons' damping isn't calculated, but taken as 0.1 eV. The transitions between bands are smeared by 0.1 eV, and their lifetimes, which would smooth peaks and dips, are left out.", "A reflectance is a flat surface's at normal incidence, and the colour is that of its mirror reflection in daylight. They and ε are means over polarisations. The film is free-standing and has that mean ε, and the sunlight is AM1.5G. The sphere is far smaller than the wavelength, and a value for a range is a mean over photon energy.", "The remaining notes are on the crystal's structure and ground state.", "r²SCAN puts the magnetic metals Cr, Fe and Co too low in energy beside many of their compounds, so one that has been made can seem unstable, most of all where that element is among its competing phases."], "caution": "Some of these results are doubtful; see the notes after them.", "structure": {"cell": {"a": 4.15, "c": 5.887}, "sites": [["Ti", "2g", 0, 0.5, 0.2442], ["Mn", "1a", 0, 0, 0], ["Mn", "1c", 0.5, 0.5, 0.5], ["Co", "1b", 0.5, 0.5, 0], ["Ir", "1d", 0, 0, 0.5], ["Ge", "2g", 0, 0.5, 0.7606]], "relaxed_in": "r²SCAN", "starting_structure": "a calculated one from the Open Quantum Materials Database"}, "values": {"unscreened_plasma_energy_of_free_electrons_eV": null, "polarisation_of_plasmon_and_onset": "none, as they are those of the mean ε", "lowest_plasmon_eV": null, "interband_onset_eV": null, "reflectance_percent": {"450 nm": 58, "550 nm": 56, "633 nm": 56, "650 nm": 55}, "permittivity_at_633_nm": {"ε1": 31, "ε2": 27}, "interband_ε2": {"0.5 eV": 4.3, "0.75 eV": 4.9, "1 eV": 6.6, "1.25 eV": 11, "1.5 eV": 16, "2 eV": 28, "3 eV": 33, "5 eV": 12}, "colour_CIELAB": {"L*": 80, "a*": -1, "b*": -2, "C*": 2}, "sunlight_absorbed_by_an_opaque_piece_percent": 46, "daylight_through_a_10_nm_film_percent": 12, "width_of_hyperbolic_range_eV": 0.0, "absorption_of_a_small_sphere_in_water_um2_per_um3": {"400 to 700 nm": 5.6, "700 to 1350 nm": 1.2}, "mean_interband_ε2_from_800_to_2500_nm": 8.3}, "ground_state": {"method": "r²SCAN", "program": "dft", "energy_above_hull_meV_per_atom": 171, "magnetic_order": "none"}, "notes_on_the_results": {"notes": ["In this method it is a semimetal, whose few free carriers depend on how the Fermi level is smeared. Their plasma energy comes out about 0.4 eV, which is too rough to count as a value, and the plasmon gets none either.", "Up to 8 eV, the mean ε₂ of the transitions between bands has a local peak of 38 at 2.5 eV. It is already over 1 at 0.3 eV, the lowest energy that is looked at, so no onset is given.", "The absorption of a small sphere of it in water has no strong, clear peak between 0.5 and 5 eV, but rises to 44 μm² per μm³ by 5 eV. The sphere's plasmon needs ε₁ near −3.5 and a small ε₂.", "From 3.08 eV to 3.27 eV, ε₁ is negative for one polarisation and positive for another. But to count as hyperbolic it has to be larger in size than ε₂ in both, and no such range is 0.05 eV wide. Within that stretch it comes nearest at 3.22 eV, where ε is −1.1 + 27i across c and 1.3 + 30i along c.", "The remaining notes are on the crystal's structure and ground state.", "The ground state's bands, in r²SCAN, touch or overlap only slightly, and that functional can close a real gap."]}, "run_times": {"this_property": ["r²SCAN single point with independent-particle optics (8 atoms, 576 k-points, 121 bands, k·p interpolation between the k-points): 95 s on 4 vCPUs (AMD EPYC)."]}}